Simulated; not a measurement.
{"formula": "Ru2OBr8", "space_group": "C2/m", "property": "effective masses", "method": {"name": "r²SCAN+rVV10 without spin–orbit coupling or phonons, as the bare bands' conductivity masses, averaged over each edge's carriers at 300 K", "program": "The DFT code and BoltzTraP2 26.3.1"}, "notes": ["A carrier's mass is the harmonic mean over directions.", "The distance to the next band is the least at one k-point, among the states within 0.1 eV of the edge.", "Values are capped at 50 mₑ. A heavier mass is only rough, and the interpolation's noise can make it far too light.", "Coordinates of k are in the reciprocal axes of the conventional cell."], "caution": "Some of these results are doubtful; see the notes after them.", "structure": {"cell": {"a": 16.621, "b": 9.775, "c": 3.738, "beta": 101.8}, "sites": [["Ru", "4i", 0.1099, 0, 0.0821], ["O", "2a", 0, 0, 0], ["Br", "4i", 0.259, 0, 0.2338], ["Br", "4i", 0.4306, 0, 0.0128], ["Br", "8j", 0.1149, 0.1752, 0.5876]], "relaxed_in": "r²SCAN+rVV10", "starting_structure": "a calculated one from the Alexandria database"}, "values": {"electron_mass_mₑ": 4.1, "electron_masses_by_direction_mₑ": {"at 5° from a": 1.6, "at 5° from the normal to the ab plane": 12, "along b": "over 50"}, "electron_density_of_states_mass_mₑ": 10, "effective_density_of_conduction_states_at_300_K_per_cm3": 8.1e+20, "conduction_bottom_at": "near k = (0.06, 0.06, 0.4)", "distance_to_the_next_conduction_band_eV": 0.02, "hole_mass_mₑ": 1.1, "hole_masses_by_direction_mₑ": {"at 14° from the normal to the bc plane": 0.52, "at 14° from c": 1.1, "along b": 32}, "hole_density_of_states_mass_mₑ": 2.2, "effective_density_of_valence_states_at_300_K_per_cm3": 7.9e+19, "valence_top_at": "zone-boundary point k = (1, 0, 0)", "distance_to_the_next_valence_band_eV": 0.04}, "ground_state": {"method": "r²SCAN+rVV10", "program": "dft", "energy_above_hull_meV_per_atom": 34, "magnetic_order": "none"}, "notes_on_the_results": {"notes": ["Electrons, whose edge lies at a point near k = (0.06, 0.06, 0.4): 1.55 mₑ at 5° from a, 11.5 at 5° from the normal to the ab plane and 120 along b, with a harmonic mean of 4.05. Their density-of-states mass, with all bands and valleys, is 10.2 mₑ. At the edge's own wavevector, the next band lies 0.14 eV higher. Among the states within 0.1 eV of the edge, that vertical distance falls to about 0.02 eV.", "The remaining notes are on the crystal's structure and ground state.", "In r²SCAN+rVV10, a gap as narrow as this crystal's is often half the real one, or less."], "on_the_method": {"known_error": "We have no test on bands as narrow as its electrons', whose masses depend strongly on the functional, and whose real carriers often hop as small polarons."}}, "run_times": {"this_property": ["r²SCAN+rVV10 single point with band energies, 6 runs (11 atoms, 80 k-points): from 5 s (bands at 21 k-points) to 16 s (bands at 320 k-points) on 16 vCPUs (Intel Xeon), summing to 69 s.", "r²SCAN+rVV10 single point with band energies (11 atoms, 80 k-points, bands at 1 k-point): 11 s on 4 vCPUs (Intel Xeon).", "BoltzTraP2, band interpolation and Boltzmann transport (11 atoms, 5 bands, 605 irreducible k-points): 38 s on 4 vCPUs (AMD EPYC).", "Together these used 22 vCPU-minutes."]}}